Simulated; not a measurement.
{"material": "ScRh₃ on CdSe(0001)", "family": "metallic compounds on III–V and II–VI semiconductors", "design": {"semiconductor": "CdSe", "face": "(0001)", "contact": "ScRh3"}, "name": "ScRh₃ on CdSe(0001)", "semiconductor": "CdSe", "semiconductor_face": "(0001)", "contact": "ScRh3", "contact_structure": "relaxed from COD 2310176", "contact_space_group": "Pm-3m", "spin": "none, so any magnetic order is left out", "terminating_element": null, "segregated_element": null, "method": "Periodic cells of alternating semiconductor and contact, each with two interfaces and its own orientation of the contact, which takes the strain. The learned potential PET-MAD chose each cell's endings and arrangement. Our DFT code then relaxed all but the semiconductor's middle in r²SCAN (PAW, 480 eV). A barrier joins r²SCAN's Fermi level to the bulk's HSE06 band edges through the electrostatic potential in that middle, with spin–orbit coupling in the valence edge. It is the named face's, and the interface energy is the mean of that face's and the opposite one's. The interface energy is against the bulk semiconductor and the strained contact, whose strain energy is the learned potential's, at the chemical potentials given, which are in the middle of any range that is left free, and against the pure element for any added atoms. That with no reservoir has each cell at the potentials that favour it least, of those that the two crystals allow. A relaxation has settled once its forces are under 0.12 eV/Å and the next step promises under 0.03 eV, or once they are under 0.35 eV/Å and two steps have gained under 0.03 eV.", "check_against_measurements": {"summary": "This method failed its comparison with measurements on such contacts. Against 47 published barriers of cleanly laid contacts on III–V crystals, nearly all pure metals and two on an antimony-covered face, it was 0.30 eV off (root mean square), and 0.19 eV too low on average. The difference between two contacts on one crystal was 0.22 eV off, which is worse than the 0.17 eV of predicting none, though the difference between two semiconductors under one metal did beat that. These compounds, the ordered alloys and interface energies are unchecked. So these values are this method's, and aren't known to be a real contact's.", "properties": {}}, "notes": ["on this polar face the barrier is rough, as the potential's slope in the semiconductor's middle is followed in a straight line to the face", "every interface is clean and at 0 K; the search lets the outer 3 to 4 Å of each crystal mix, which for a reactive metal can take up most or all of the contact, as that may be only 11 Å thick", "the search is short and can miss the lowest arrangement, and the barriers have no image lowering or band bending", "the k-mesh is shifted to leave out the zone's centre, so states at a band's very edge aren't sampled; a negative barrier means that the Fermi level lies in the band, and its size is rough", "VASP supplied the band edges' small steps from the k-mesh to the true extrema, and the spin–orbit shift", "the search could add or remove outer atoms, so the element that meets the contact needn't be the one that usually ends this face", "the comparison with measurements above has no II–VI crystal; in a separate one, electron barriers on ZnS, ZnTe and CdTe were nearly 0.4 eV too low"], "caution": "Some of these results are doubtful; see the notes after them.", "electron_barrier_eV": -0.4, "hole_barrier_eV": 1.81, "hse06_band_gap_eV": 1.41, "interface_energy_J_per_m2": -0.09, "interface_energy_with_no_reservoir_J_per_m2": 1.03, "values_are": "means over the cells", "cells_without_a_result": 0, "barrier_standard_error_eV": 0.23, "barrier_standard_error_is": "from these cells' scatter", "chemical_potentials_against_the_elements_eV": {"Cd": -0.76, "Se": -0.76, "Sc": -1.31, "Rh": -0.44}, "cells": [{"contact_face": "(110)", "contact_strains_percent": [-1.4, -3.4], "area_angstrom2": 81.8, "formula": "Cd35Rh49Sc22Se42", "electron_barrier_eV": -0.39, "hole_barrier_eV": 1.81, "interface_energy_J_per_m2": -0.15, "rough_electron_barrier_at_the_opposite_face_eV": 0.17, "depth_of_the_deepest_atom_whose_bonding_differs_from_the_bulks_angstrom": 4.1, "k_mesh": [4, 4, 1], "largest_force_eV_per_angstrom": 0.088, "relaxation_settled": true, "thickest_mixed_layer_angstrom": 1.6, "contact_atoms": 71, "contact_atoms_over_3.6_angstrom_from_the_semiconductors": 40, "structure_from_the_learned_potential": {"lattice_angstrom": [[0.0, 7.528, 0.0], [-10.865, -3.764, 0.0], [-5.26, 1.348, 40.157]], "species": ["Sc", "Sc", "Sc", "Rh", "Sc", "Rh", "Rh", "Rh", "Rh", "Rh", "Rh", "Rh", "Rh", "Rh", "Rh", "Rh", "Se", "Sc", "Sc", "Sc", "Rh", "Sc", "Rh", "Se", "Rh", "Sc", "Se", "Se", "Se", "Se", "Cd", "Cd", "Cd", "Cd", "Cd", "Se", "Se", "Se", "Se", "Se", "Cd", "Cd", "Cd", "Cd", "Cd", "Se", "Se", "Se", "Se", "Se", "Cd", "Cd", "Cd", "Cd", "Cd", "Se", "Se", "Se", "Se", "Se", "Cd", "Cd", "Cd", "Cd", "Cd", "Se", "Se", "Se", "Se", "Se", "Cd", "Cd", "Cd", "Cd", "Cd", "Se", "Se", "Se", "Se", "Se", "Cd", "Cd", "Cd", "Cd", "Cd", "Se", "Se", "Se", "Se", "Se", "Cd", "Cd", "Cd", "Cd", "Cd", "Se", "Se", "Se", "Se", "Sc", "Se", "Sc", "Sc", "Sc", "Sc", "Rh", "Rh", "Se", "Rh", "Rh", "Rh", "Rh", "Rh", "Rh", "Rh", "Rh", "Rh", "Rh", "Rh", "Rh", "Sc", "Sc", "Sc", "Sc", "Rh", "Rh", "Rh", "Rh", "Rh", "Rh", "Rh", "Rh", "Sc", "Sc", "Sc", "Sc", "Rh", "Rh", "Rh", "Rh", "Rh", "Rh", "Rh", "Rh", "Rh", "Rh", "Rh", "Rh"], "cartesian_positions_angstrom": [[-0.249, 0.576, -18.054], [-5.651, 4.285, -17.933], [-5.683, 0.512, -17.886], [-8.408, 4.33, -17.873], [-0.241, 4.246, -17.834], [-2.932, 4.289, -17.833], [-8.388, 0.478, -17.834], [-2.96, 0.551, -17.813], [-9.705, 2.405, -16.596], [-1.623, 6.185, -16.528], [-7.05, 2.435, -16.536], [-4.283, 2.409, -16.486], [-7.006, -1.454, -16.486], [-4.361, -1.363, -16.43], [-9.738, -1.36, -16.383], [-1.609, 2.441, -16.326], [-0.289, 0.429, -15.358], [-8.185, 0.409, -15.113], [-2.996, 4.373, -15.047], [-3.149, 0.471, -14.954], [-5.704, 4.284, -14.957], [-8.371, 4.233, -14.873], [-0.097, 4.686, -14.846], [-5.686, 1.794, -14.605], [-5.786, -0.692, -14.145], [-0.365, 2.521, -13.721], [-9.191, 1.954, -13.258], [-1.604, 5.114, -12.902], [-9.097, -2.155, -12.497], [-2.405, 1.295, -12.45], [-6.055, 4.694, -12.29], [-7.569, 0.066, -11.947], [-4.61, -0.242, -11.784], [-0.135, 7.223, -11.717], [-3.446, 3.658, -11.58], [-6.497, 3.788, -9.605], [-8.581, 0.051, -9.412], [-2.224, 3.734, -9.209], [0.013, 7.478, -9.148], [-4.377, -0.012, -9.192], [-10.779, -1.22, -8.463], [-6.556, -1.349, -8.395], [-8.564, 2.514, -8.427], [-2.206, 6.237, -8.381], [-4.454, 2.545, -8.377], [-10.865, -1.255, -5.757], [-6.519, -1.255, -5.757], [-8.692, 2.509, -5.757], [-2.173, 6.273, -5.757], [-4.346, 2.509, -5.757], [-8.692, 0.0, -4.877], [-4.346, 0.0, -4.877], [-6.519, 3.764, -4.877], [0.0, 0.0, -4.877], [-2.173, 3.764, -4.877], [-8.692, 0.0, -2.212], [-4.346, 0.0, -2.212], [-6.519, 3.764, -2.212], [0.0, 0.0, -2.212], [-2.173, 3.764, -2.212], [-10.865, -1.255, -1.332], [-6.519, -1.255, -1.332], [-8.692, 2.509, -1.332], [-2.173, 6.273, -1.332], [-4.346, 2.509, -1.332], [-10.865, -1.255, 1.332], [-6.519, -1.255, 1.332], [-8.692, 2.509, 1.332], [-2.173, 6.273, 1.332], [-4.346, 2.509, 1.332], [-8.692, 0.0, 2.212], [-4.346, 0.0, 2.212], [-6.519, 3.764, 2.212], [0.0, 0.0, 2.212], [-2.173, 3.764, 2.212], [-8.692, 0.0, 4.877], [-4.346, 0.0, 4.877], [-6.519, 3.764, 4.877], [0.0, 0.0, 4.877], [-2.173, 3.764, 4.877], [-10.865, -1.255, 5.757], [-6.519, -1.255, 5.757], [-8.692, 2.509, 5.757], [-2.173, 6.273, 5.757], [-4.346, 2.509, 5.757], [-10.879, -1.234, 8.425], [-6.389, -1.319, 8.46], [-8.627, 2.482, 8.432], [-2.288, 6.306, 8.436], [-4.407, 2.534, 8.436], [-0.013, 7.473, 8.718], [-8.6, -0.076, 9.137], [-2.235, 3.772, 9.223], [-4.389, 0.12, 9.516], [-6.502, 3.762, 9.529], [-8.429, -0.269, 11.776], [-2.101, 3.987, 11.878], [-6.887, 3.37, 12.117], [-4.033, 0.338, 12.12], [-10.733, -0.592, 12.952], [-0.046, 0.5, 13.124], [-8.23, 1.706, 13.675], [-8.066, -2.136, 13.664], [-2.836, 5.815, 13.705], [-2.802, 1.996, 13.739], [-5.483, 1.875, 13.768], [-0.087, 5.646, 13.835], [-5.466, 5.63, 14.07], [-9.538, 3.754, 15.179], [-1.449, 0.075, 15.181], [-9.56, -0.068, 15.21], [-6.839, -0.031, 15.228], [-4.148, 3.777, 15.247], [-6.823, 3.686, 15.26], [-1.427, 3.792, 15.238], [-4.161, 0.05, 15.261], [-8.211, -1.906, 16.563], [-8.199, 1.849, 16.556], [-2.796, 1.897, 16.575], [-2.781, 5.667, 16.574], [-0.051, 5.656, 16.592], [-0.067, 1.886, 16.617], [-5.493, 1.869, 16.644], [-5.505, -1.884, 16.794], [-4.123, -0.003, 18.053], [-9.572, -0.005, 18.055], [-4.118, 3.762, 18.049], [-9.567, 3.753, 18.012], [-6.882, 0.006, 18.058], [-1.417, 3.771, 18.035], [-6.869, 3.732, 18.048], [-1.416, -0.004, 18.014], [-8.224, 1.879, 19.453], [-2.765, 5.656, 19.438], [-8.231, -1.89, 19.44], [-2.772, 1.872, 19.431], [-5.495, 1.87, 19.426], [-0.062, 5.649, 19.448], [-5.505, 5.642, 19.484], [-0.063, 1.861, 19.431], [-6.869, -0.02, 20.852], [-1.42, 3.754, 20.829], [-6.883, 3.785, 20.837], [-1.43, -0.003, 20.858], [-9.561, 0.004, 20.869], [-4.12, 3.78, 20.811], [-9.574, 3.75, 20.865], [-4.133, -0.022, 20.846]]}, "structure_relaxed_in_r2scan": {"lattice_angstrom": [[0.0, 7.528, 0.0], [-10.865, -3.764, 0.0], [-5.266, 1.332, 40.143]], "species": ["Sc", "Sc", "Sc", "Rh", "Sc", "Rh", "Rh", "Rh", "Rh", "Rh", "Rh", "Rh", "Rh", "Rh", "Rh", "Rh", "Se", "Sc", "Sc", "Sc", "Rh", "Sc", "Rh", "Se", "Rh", "Sc", "Se", "Se", "Se", "Se", "Cd", "Cd", "Cd", "Cd", "Cd", "Se", "Se", "Se", "Se", "Se", "Cd", "Cd", "Cd", "Cd", "Cd", "Se", "Se", "Se", "Se", "Se", "Cd", "Cd", "Cd", "Cd", "Cd", "Se", "Se", "Se", "Se", "Se", "Cd", "Cd", "Cd", "Cd", "Cd", "Se", "Se", "Se", "Se", "Se", "Cd", "Cd", "Cd", "Cd", "Cd", "Se", "Se", "Se", "Se", "Se", "Cd", "Cd", "Cd", "Cd", "Cd", "Se", "Se", "Se", "Se", "Se", "Cd", "Cd", "Cd", "Cd", "Cd", "Se", "Se", "Se", "Se", "Sc", "Se", "Sc", "Sc", "Sc", "Sc", "Rh", "Rh", "Se", "Rh", "Rh", "Rh", "Rh", "Rh", "Rh", "Rh", "Rh", "Rh", "Rh", "Rh", "Rh", "Sc", "Sc", "Sc", "Sc", "Rh", "Rh", "Rh", "Rh", "Rh", "Rh", "Rh", "Rh", "Sc", "Sc", "Sc", "Sc", "Rh", "Rh", "Rh", "Rh", "Rh", "Rh", "Rh", "Rh", "Rh", "Rh", "Rh", "Rh"], "cartesian_positions_angstrom": [[-0.238, 0.592, -18.044], [-5.637, 4.315, -17.948], [-5.672, 0.516, -17.841], [-8.396, 4.355, -17.89], [-0.234, 4.26, -17.825], [-2.915, 4.31, -17.86], [-8.386, 0.492, -17.857], [-2.954, 0.568, -17.828], [-9.694, 2.416, -16.62], [-1.627, 6.2, -16.553], [-7.047, 2.482, -16.557], [-4.278, 2.476, -16.504], [-7.003, -1.473, -16.462], [-4.372, -1.369, -16.411], [-9.745, -1.346, -16.387], [-1.593, 2.455, -16.336], [-0.304, 0.398, -15.334], [-8.158, 0.433, -15.162], [-2.982, 4.412, -15.062], [-3.158, 0.504, -15.032], [-5.689, 4.28, -14.943], [-8.412, 4.231, -14.895], [-0.088, 4.701, -14.856], [-5.687, 1.782, -14.661], [-5.773, -0.679, -14.17], [-0.362, 2.536, -13.734], [-9.178, 1.952, -13.242], [-1.578, 5.016, -12.862], [-9.124, -2.174, -12.491], [-2.39, 1.209, -12.459], [-5.996, 4.696, -12.307], [-7.577, 0.024, -11.991], [-4.637, -0.228, -11.778], [-0.149, 7.174, -11.735], [-3.486, 3.581, -11.618], [-6.514, 3.797, -9.556], [-8.602, 0.048, -9.406], [-2.211, 3.725, -9.219], [0.013, 7.474, -9.144], [-4.37, -0.005, -9.167], [-10.79, -1.221, -8.489], [-6.566, -1.334, -8.406], [-8.57, 2.51, -8.44], [-2.2, 6.223, -8.399], [-4.449, 2.562, -8.397], [-10.865, -1.255, -5.757], [-6.519, -1.255, -5.757], [-8.692, 2.509, -5.757], [-2.173, 6.273, -5.757], [-4.346, 2.509, -5.757], [-8.692, 0.0, -4.877], [-4.346, 0.0, -4.877], [-6.519, 3.764, -4.877], [0.0, 0.0, -4.877], [-2.173, 3.764, -4.877], [-8.692, 0.0, -2.212], [-4.346, 0.0, -2.212], [-6.519, 3.764, -2.212], [0.0, 0.0, -2.212], [-2.173, 3.764, -2.212], [-10.865, -1.255, -1.332], [-6.519, -1.255, -1.332], [-8.692, 2.509, -1.332], [-2.173, 6.273, -1.332], [-4.346, 2.509, -1.332], [-10.865, -1.255, 1.332], [-6.519, -1.255, 1.332], [-8.692, 2.509, 1.332], [-2.173, 6.273, 1.332], [-4.346, 2.509, 1.332], [-8.692, 0.0, 2.212], [-4.346, 0.0, 2.212], [-6.519, 3.764, 2.212], [0.0, 0.0, 2.212], [-2.173, 3.764, 2.212], [-8.692, 0.0, 4.877], [-4.346, 0.0, 4.877], [-6.519, 3.764, 4.877], [0.0, 0.0, 4.877], [-2.173, 3.764, 4.877], [-10.865, -1.255, 5.757], [-6.519, -1.255, 5.757], [-8.692, 2.509, 5.757], [-2.173, 6.273, 5.757], [-4.346, 2.509, 5.757], [-10.884, -1.236, 8.428], [-6.395, -1.316, 8.436], [-8.641, 2.481, 8.42], [-2.281, 6.292, 8.428], [-4.424, 2.524, 8.418], [-0.019, 7.47, 8.756], [-8.598, -0.074, 9.166], [-2.26, 3.753, 9.249], [-4.388, 0.11, 9.531], [-6.516, 3.768, 9.54], [-8.367, -0.272, 11.771], [-2.173, 3.956, 11.877], [-6.899, 3.395, 12.112], [-4.015, 0.327, 12.117], [-10.722, -0.511, 12.889], [-0.038, 0.554, 13.138], [-8.206, 1.695, 13.678], [-8.08, -2.137, 13.702], [-2.846, 5.816, 13.708], [-2.78, 1.985, 13.78], [-5.471, 1.871, 13.715], [-0.073, 5.655, 13.853], [-5.471, 5.634, 14.076], [-9.544, 3.72, 15.218], [-1.431, 0.044, 15.204], [-9.551, -0.051, 15.198], [-6.833, -0.026, 15.231], [-4.148, 3.771, 15.258], [-6.83, 3.683, 15.251], [-1.418, 3.805, 15.217], [-4.152, 0.053, 15.255], [-8.219, -1.889, 16.558], [-8.204, 1.849, 16.568], [-2.795, 1.907, 16.575], [-2.763, 5.676, 16.574], [-0.057, 5.638, 16.626], [-0.062, 1.893, 16.597], [-5.501, 1.865, 16.622], [-5.494, -1.887, 16.791], [-4.121, 0.007, 18.047], [-9.574, 0.001, 18.051], [-4.131, 3.749, 18.038], [-9.57, 3.752, 18.018], [-6.866, 0.004, 18.048], [-1.415, 3.758, 18.048], [-6.869, 3.732, 18.033], [-1.41, 0.002, 18.02], [-8.208, 1.878, 19.45], [-2.774, 5.651, 19.417], [-8.218, -1.885, 19.418], [-2.781, 1.872, 19.433], [-5.497, 1.872, 19.411], [-0.059, 5.652, 19.44], [-5.501, 5.642, 19.482], [-0.062, 1.868, 19.421], [-6.86, -0.02, 20.831], [-1.413, 3.76, 20.814], [-6.876, 3.785, 20.816], [-1.421, -0.009, 20.832], [-9.557, 0.005, 20.837], [-4.123, 3.789, 20.798], [-9.571, 3.756, 20.841], [-4.136, -0.021, 20.824]]}}, {"contact_face": "(100)", "contact_strains_percent": [-2.4, -3.4], "area_angstrom2": 114.5, "formula": "Cd48Rh78Sc32Se57", "electron_barrier_eV": -0.0, "hole_barrier_eV": 1.42, "interface_energy_J_per_m2": -0.2, "rough_electron_barrier_at_the_opposite_face_eV": -0.08, "depth_of_the_deepest_atom_whose_bonding_differs_from_the_bulks_angstrom": 3.4, "k_mesh": [4, 2, 1], "largest_force_eV_per_angstrom": 0.061, "relaxation_settled": true, "thickest_mixed_layer_angstrom": 0.0, "contact_atoms": 110, "contact_atoms_over_3.6_angstrom_from_the_semiconductors": 80, "structure_from_the_learned_potential": {"lattice_angstrom": [[0.0, 7.528, 0.0], [-15.211, -3.764, 0.0], [0.579, -3.423, 40.086]], "species": ["Rh", "Rh", "Rh", "Rh", "Rh", "Rh", "Rh", "Rh", "Rh", "Rh", "Rh", "Rh", "Rh", "Rh", "Rh", "Rh", "Sc", "Sc", "Sc", "Sc", "Sc", "Sc", "Sc", "Sc", "Rh", "Rh", "Rh", "Rh", "Rh", "Rh", "Rh", "Se", "Se", "Se", "Se", "Se", "Se", "Se", "Cd", "Cd", "Cd", "Cd", "Cd", "Cd", "Se", "Se", "Se", "Se", "Se", "Se", "Se", "Cd", "Cd", "Cd", "Cd", "Cd", "Cd", "Cd", "Se", "Se", "Se", "Se", "Se", "Se", "Se", "Cd", "Cd", "Cd", "Cd", "Cd", "Cd", "Cd", "Se", "Se", "Se", "Se", "Se", "Se", "Se", "Cd", "Cd", "Cd", "Cd", "Cd", "Cd", "Cd", "Se", "Se", "Se", "Se", "Se", "Se", "Se", "Cd", "Cd", "Cd", "Cd", "Cd", "Cd", "Cd", "Se", "Se", "Se", "Se", "Se", "Se", "Se", "Cd", "Cd", "Cd", "Cd", "Cd", "Cd", "Cd", "Se", "Se", "Se", "Se", "Se", "Se", "Se", "Cd", "Cd", "Cd", "Cd", "Cd", "Cd", "Cd", "Se", "Se", "Se", "Se", "Se", "Se", "Se", "Se", "Sc", "Sc", "Sc", "Sc", "Rh", "Rh", "Rh", "Rh", "Rh", "Sc", "Rh", "Sc", "Sc", "Sc", "Rh", "Rh", "Rh", "Rh", "Rh", "Rh", "Rh", "Rh", "Rh", "Rh", "Rh", "Rh", "Rh", "Rh", "Rh", "Rh", "Rh", "Sc", "Sc", "Sc", "Sc", "Sc", "Sc", "Sc", "Sc", "Rh", "Rh", "Rh", "Rh", "Rh", "Rh", "Rh", "Rh", "Rh", "Rh", "Rh", "Rh", "Rh", "Rh", "Rh", "Rh", "Rh", "Rh", "Rh", "Rh", "Rh", "Rh", "Rh", "Rh", "Sc", "Sc", "Sc", "Sc", "Sc", "Sc", "Sc", "Sc", "Rh", "Rh", "Rh", "Rh", "Rh", "Rh", "Rh", "Rh"], "cartesian_positions_angstrom": [[-4.54, 4.037, -16.555], [-2.645, 2.149, -16.546], [-6.426, 2.155, -16.541], [-4.54, 0.297, -16.539], [-12.14, 0.281, -16.486], [-12.116, 4.045, -16.479], [-14.047, -1.601, -16.466], [-10.213, 2.166, -16.457], [-0.769, 4.036, -16.455], [-0.759, 0.293, -16.457], [-8.299, 0.296, -16.461], [-14.068, 2.16, -16.446], [-8.299, 4.042, -16.447], [-10.194, -1.594, -16.44], [-2.645, 5.946, -16.396], [-6.426, -1.582, -16.387], [-2.752, 3.877, -14.593], [-6.321, 3.886, -14.58], [-14.014, -3.491, -14.566], [-10.217, 0.292, -14.551], [-14.124, 0.266, -14.537], [-10.179, 4.053, -14.534], [-2.778, 0.467, -14.503], [-6.283, 0.477, -14.503], [-12.111, -1.577, -14.487], [-12.149, 2.138, -14.488], [-4.532, 5.934, -14.472], [-0.818, 5.975, -14.436], [-8.247, -1.536, -14.41], [-0.764, 2.114, -14.252], [-8.305, 2.133, -14.224], [-4.526, 2.193, -13.052], [-14.031, 2.134, -12.66], [-13.856, -1.634, -12.641], [-2.661, 5.797, -12.667], [-6.373, 5.81, -12.658], [-10.255, -1.64, -12.616], [-10.44, 2.235, -12.601], [-8.294, 0.318, -11.993], [-0.731, 0.308, -11.963], [-1.726, 3.075, -11.833], [-7.287, 3.076, -11.799], [-12.136, 0.289, -11.621], [-4.516, 0.002, -11.555], [-8.684, 0.06, -9.383], [-0.038, 0.024, -9.401], [-6.603, 3.688, -9.33], [-2.157, 3.699, -9.326], [-12.952, 0.077, -9.163], [-10.869, 3.818, -9.483], [-4.368, -0.06, -9.04], [-15.163, -1.28, -8.406], [-10.815, -1.357, -8.396], [-12.921, 2.652, -8.415], [-6.666, -1.324, -8.403], [-8.877, 2.556, -8.376], [-2.068, 6.224, -8.395], [-4.386, 2.541, -8.402], [-15.211, -1.255, -5.757], [-10.865, -1.255, -5.757], [-13.038, 2.509, -5.757], [-6.519, -1.255, -5.757], [-8.692, 2.509, -5.757], [-2.173, 6.273, -5.757], [-4.346, 2.509, -5.757], [-13.038, 0.0, -4.877], [-8.692, 0.0, -4.877], [-10.865, 3.764, -4.877], [-4.346, 0.0, -4.877], [-6.519, 3.764, -4.877], [0.0, 0.0, -4.877], [-2.173, 3.764, -4.877], [-13.038, 0.0, -2.212], [-8.692, 0.0, -2.212], [-10.865, 3.764, -2.212], [-4.346, 0.0, -2.212], [-6.519, 3.764, -2.212], [0.0, 0.0, -2.212], [-2.173, 3.764, -2.212], [-15.211, -1.255, -1.332], [-10.865, -1.255, -1.332], [-13.038, 2.509, -1.332], [-6.519, -1.255, -1.332], [-8.692, 2.509, -1.332], [-2.173, 6.273, -1.332], [-4.346, 2.509, -1.332], [-15.211, -1.255, 1.332], [-10.865, -1.255, 1.332], [-13.038, 2.509, 1.332], [-6.519, -1.255, 1.332], [-8.692, 2.509, 1.332], [-2.173, 6.273, 1.332], [-4.346, 2.509, 1.332], [-13.038, 0.0, 2.212], [-8.692, 0.0, 2.212], [-10.865, 3.764, 2.212], [-4.346, 0.0, 2.212], [-6.519, 3.764, 2.212], [0.0, 0.0, 2.212], [-2.173, 3.764, 2.212], [-13.038, 0.0, 4.877], [-8.692, 0.0, 4.877], [-10.865, 3.764, 4.877], [-4.346, 0.0, 4.877], [-6.519, 3.764, 4.877], [0.0, 0.0, 4.877], [-2.173, 3.764, 4.877], [-15.211, -1.255, 5.757], [-10.865, -1.255, 5.757], [-13.038, 2.509, 5.757], [-6.519, -1.255, 5.757], [-8.692, 2.509, 5.757], [-2.173, 6.273, 5.757], [-4.346, 2.509, 5.757], [-15.222, -1.38, 8.369], [-10.885, -1.188, 8.438], [-13.088, 2.461, 8.444], [-6.495, -1.193, 8.426], [-8.73, 2.589, 8.424], [-2.155, 6.197, 8.45], [-4.329, 2.594, 8.443], [-4.288, 0.053, 9.16], [-10.942, 3.808, 9.203], [-8.704, 0.066, 9.221], [-6.517, 3.827, 9.292], [-13.148, -0.041, 9.397], [-0.024, 7.451, 9.451], [-2.085, 3.722, 9.513], [-0.129, 2.934, 11.566], [-7.764, 4.365, 11.728], [-3.848, 4.394, 11.755], [-11.665, 0.611, 11.758], [-7.734, 0.594, 11.741], [-11.731, 4.389, 11.782], [-3.773, 0.624, 11.793], [-0.139, 6.478, 12.077], [-13.714, 0.808, 13.398], [-1.8, 4.564, 13.403], [-1.824, 0.501, 13.546], [-13.674, -3.268, 13.552], [-3.798, 2.536, 13.537], [-11.712, -1.236, 13.541], [-7.794, 2.505, 13.511], [-7.721, -1.263, 13.514], [-11.629, 2.502, 13.547], [-9.717, 4.427, 13.528], [-3.881, 6.267, 13.552], [-9.697, 0.588, 13.538], [-5.789, 0.665, 13.531], [-5.812, 4.352, 13.541], [-0.147, 2.522, 13.881], [-11.62, 0.623, 15.475], [-3.889, 4.388, 15.474], [-11.609, 4.388, 15.488], [-3.897, 0.628, 15.483], [-7.754, 0.619, 15.469], [-7.761, 4.382, 15.471], [-9.679, -1.257, 15.506], [-9.684, 2.506, 15.507], [-5.833, 2.507, 15.505], [-5.827, -1.257, 15.506], [-2.069, 2.521, 15.592], [-13.436, -1.244, 15.594], [-2.026, 6.261, 15.597], [-13.476, 2.495, 15.604], [-0.145, 4.445, 15.652], [-0.144, 0.585, 15.693], [-13.421, 0.618, 17.633], [-2.083, 4.385, 17.62], [-5.86, 4.394, 17.513], [-9.656, 4.388, 17.526], [-13.422, -3.129, 17.625], [-2.082, 0.634, 17.614], [-5.86, 0.624, 17.515], [-9.656, 0.628, 17.522], [-11.531, -1.256, 17.569], [-0.146, 2.515, 17.586], [-3.978, 2.508, 17.555], [-7.755, 2.505, 17.514], [-11.536, 2.506, 17.557], [-0.143, 6.26, 17.603], [-3.972, 6.272, 17.549], [-7.765, -1.258, 17.516], [-11.534, 0.624, 19.6], [-0.141, 4.376, 19.595], [-3.973, 4.385, 19.587], [-7.762, 4.386, 19.558], [-11.536, 4.385, 19.6], [-0.143, 0.632, 19.587], [-3.972, 0.626, 19.59], [-7.76, 0.624, 19.559], [-13.439, -1.257, 19.613], [-2.059, 2.506, 19.58], [-5.871, 2.506, 19.538], [-9.65, 2.506, 19.559], [-13.451, 2.506, 19.618], [-2.056, 6.272, 19.594], [-5.862, -1.256, 19.539], [-9.64, -1.256, 19.579], [-13.456, 0.621, 21.62], [-2.04, 4.365, 21.565], [-5.883, 4.369, 21.55], [-9.644, 4.387, 21.605], [-13.46, -3.134, 21.613], [-2.042, 0.653, 21.571], [-5.883, 0.652, 21.559], [-9.641, 0.632, 21.604], [-11.542, -1.256, 21.624], [-0.153, 2.507, 21.624], [-3.969, 2.512, 21.6], [-7.754, 2.51, 21.607], [-11.546, 2.508, 21.625], [-0.146, 6.273, 21.617], [-3.966, 6.269, 21.604], [-7.758, -1.254, 21.604]]}, "structure_relaxed_in_r2scan": {"lattice_angstrom": [[0.0, 7.528, 0.0], [-15.211, -3.764, 0.0], [0.579, -3.425, 40.091]], "species": ["Rh", "Rh", "Rh", "Rh", "Rh", "Rh", "Rh", "Rh", "Rh", "Rh", "Rh", "Rh", "Rh", "Rh", "Rh", "Rh", "Sc", "Sc", "Sc", "Sc", "Sc", "Sc", "Sc", "Sc", "Rh", "Rh", "Rh", "Rh", "Rh", "Rh", "Rh", "Se", "Se", "Se", "Se", "Se", "Se", "Se", "Cd", "Cd", "Cd", "Cd", "Cd", "Cd", "Se", "Se", "Se", "Se", "Se", "Se", "Se", "Cd", "Cd", "Cd", "Cd", "Cd", "Cd", "Cd", "Se", "Se", "Se", "Se", "Se", "Se", "Se", "Cd", "Cd", "Cd", "Cd", "Cd", "Cd", "Cd", "Se", "Se", "Se", "Se", "Se", "Se", "Se", "Cd", "Cd", "Cd", "Cd", "Cd", "Cd", "Cd", "Se", "Se", "Se", "Se", "Se", "Se", "Se", "Cd", "Cd", "Cd", "Cd", "Cd", "Cd", "Cd", "Se", "Se", "Se", "Se", "Se", "Se", "Se", "Cd", "Cd", "Cd", "Cd", "Cd", "Cd", "Cd", "Se", "Se", "Se", "Se", "Se", "Se", "Se", "Cd", "Cd", "Cd", "Cd", "Cd", "Cd", "Cd", "Se", "Se", "Se", "Se", "Se", "Se", "Se", "Se", "Sc", "Sc", "Sc", "Sc", "Rh", "Rh", "Rh", "Rh", "Rh", "Sc", "Rh", "Sc", "Sc", "Sc", "Rh", "Rh", "Rh", "Rh", "Rh", "Rh", "Rh", "Rh", "Rh", "Rh", "Rh", "Rh", "Rh", "Rh", "Rh", "Rh", "Rh", "Sc", "Sc", "Sc", "Sc", "Sc", "Sc", "Sc", "Sc", "Rh", "Rh", "Rh", "Rh", "Rh", "Rh", "Rh", "Rh", "Rh", "Rh", "Rh", "Rh", "Rh", "Rh", "Rh", "Rh", "Rh", "Rh", "Rh", "Rh", "Rh", "Rh", "Rh", "Rh", "Sc", "Sc", "Sc", "Sc", "Sc", "Sc", "Sc", "Sc", "Rh", "Rh", "Rh", "Rh", "Rh", "Rh", "Rh", "Rh"], "cartesian_positions_angstrom": [[-4.542, 4.027, -16.547], [-2.647, 2.146, -16.541], [-6.426, 2.152, -16.541], [-4.542, 0.315, -16.535], [-12.144, 0.286, -16.492], [-12.108, 4.047, -16.484], [-14.054, -1.604, -16.45], [-10.203, 2.159, -16.437], [-0.766, 4.033, -16.433], [-0.756, 0.3, -16.455], [-8.299, 0.304, -16.465], [-14.076, 2.164, -16.463], [-8.304, 4.041, -16.433], [-10.192, -1.584, -16.454], [-2.638, 5.95, -16.396], [-6.434, -1.576, -16.386], [-2.762, 3.873, -14.615], [-6.318, 3.88, -14.605], [-14.012, -3.506, -14.596], [-10.232, 0.273, -14.574], [-14.109, 0.285, -14.571], [-10.18, 4.068, -14.56], [-2.782, 0.468, -14.523], [-6.276, 0.482, -14.516], [-12.118, -1.582, -14.48], [-12.146, 2.147, -14.483], [-4.531, 5.942, -14.479], [-0.819, 5.97, -14.439], [-8.242, -1.535, -14.419], [-0.762, 2.125, -14.261], [-8.304, 2.132, -14.23], [-4.522, 2.207, -13.062], [-14.024, 2.136, -12.666], [-13.859, -1.629, -12.667], [-2.66, 5.791, -12.675], [-6.377, 5.8, -12.664], [-10.273, -1.653, -12.612], [-10.453, 2.237, -12.622], [-8.299, 0.325, -12.024], [-0.75, 0.312, -11.998], [-1.695, 3.083, -11.858], [-7.304, 3.075, -11.822], [-12.136, 0.276, -11.646], [-4.518, -0.023, -11.596], [-8.687, 0.048, -9.383], [-0.038, 0.018, -9.402], [-6.604, 3.692, -9.323], [-2.147, 3.704, -9.321], [-12.951, 0.069, -9.161], [-10.87, 3.81, -9.466], [-4.37, -0.053, -9.053], [-15.16, -1.282, -8.417], [-10.808, -1.353, -8.414], [-12.942, 2.644, -8.433], [-6.656, -1.322, -8.418], [-8.867, 2.545, -8.388], [-2.076, 6.226, -8.409], [-4.385, 2.543, -8.414], [-15.211, -1.255, -5.757], [-10.865, -1.255, -5.757], [-13.038, 2.509, -5.757], [-6.519, -1.255, -5.757], [-8.692, 2.509, -5.757], [-2.173, 6.273, -5.757], [-4.346, 2.509, -5.757], [-13.038, 0.0, -4.877], [-8.692, 0.0, -4.877], [-10.865, 3.764, -4.877], [-4.346, 0.0, -4.877], [-6.519, 3.764, -4.877], [0.0, 0.0, -4.877], [-2.173, 3.764, -4.877], [-13.038, 0.0, -2.212], [-8.692, 0.0, -2.212], [-10.865, 3.764, -2.212], [-4.346, 0.0, -2.212], [-6.519, 3.764, -2.212], [0.0, 0.0, -2.212], [-2.173, 3.764, -2.212], [-15.211, -1.255, -1.332], [-10.865, -1.255, -1.332], [-13.038, 2.509, -1.332], [-6.519, -1.255, -1.332], [-8.692, 2.509, -1.332], [-2.173, 6.273, -1.332], [-4.346, 2.509, -1.332], [-15.211, -1.255, 1.332], [-10.865, -1.255, 1.332], [-13.038, 2.509, 1.332], [-6.519, -1.255, 1.332], [-8.692, 2.509, 1.332], [-2.173, 6.273, 1.332], [-4.346, 2.509, 1.332], [-13.038, 0.0, 2.212], [-8.692, 0.0, 2.212], [-10.865, 3.764, 2.212], [-4.346, 0.0, 2.212], [-6.519, 3.764, 2.212], [0.0, 0.0, 2.212], [-2.173, 3.764, 2.212], [-13.038, 0.0, 4.877], [-8.692, 0.0, 4.877], [-10.865, 3.764, 4.877], [-4.346, 0.0, 4.877], [-6.519, 3.764, 4.877], [0.0, 0.0, 4.877], [-2.173, 3.764, 4.877], [-15.211, -1.255, 5.757], [-10.865, -1.255, 5.757], [-13.038, 2.509, 5.757], [-6.519, -1.255, 5.757], [-8.692, 2.509, 5.757], [-2.173, 6.273, 5.757], [-4.346, 2.509, 5.757], [-15.218, -1.394, 8.37], [-10.879, -1.195, 8.427], [-13.088, 2.455, 8.434], [-6.495, -1.198, 8.415], [-8.729, 2.583, 8.414], [-2.153, 6.194, 8.441], [-4.341, 2.587, 8.437], [-4.292, 0.04, 9.185], [-10.936, 3.798, 9.221], [-8.702, 0.06, 9.244], [-6.522, 3.826, 9.317], [-13.135, -0.045, 9.407], [-0.022, 7.428, 9.462], [-2.105, 3.716, 9.507], [-0.146, 3.054, 11.566], [-7.762, 4.365, 11.731], [-3.855, 4.406, 11.754], [-11.658, 0.621, 11.749], [-7.74, 0.591, 11.747], [-11.721, 4.385, 11.782], [-3.786, 0.619, 11.801], [-0.133, 6.534, 12.092], [-13.699, 0.819, 13.415], [-1.807, 4.584, 13.42], [-1.839, 0.507, 13.572], [-13.654, -3.248, 13.578], [-3.791, 2.537, 13.517], [-11.71, -1.232, 13.516], [-7.784, 2.503, 13.491], [-7.726, -1.266, 13.496], [-11.641, 2.506, 13.53], [-9.714, 4.426, 13.549], [-3.868, 6.269, 13.543], [-9.699, 0.59, 13.557], [-5.795, 0.664, 13.556], [-5.816, 4.351, 13.561], [-0.152, 2.512, 13.843], [-11.623, 0.625, 15.463], [-3.887, 4.39, 15.46], [-11.606, 4.393, 15.481], [-3.898, 0.631, 15.474], [-7.76, 0.622, 15.457], [-7.761, 4.385, 15.46], [-9.684, -1.256, 15.506], [-9.688, 2.506, 15.499], [-5.828, 2.509, 15.508], [-5.825, -1.257, 15.501], [-2.054, 2.522, 15.593], [-13.454, -1.239, 15.588], [-1.992, 6.257, 15.582], [-13.509, 2.492, 15.586], [-0.142, 4.434, 15.642], [-0.143, 0.594, 15.69], [-13.417, 0.612, 17.624], [-2.081, 4.378, 17.609], [-5.859, 4.393, 17.483], [-9.656, 4.386, 17.499], [-13.422, -3.127, 17.613], [-2.082, 0.635, 17.602], [-5.859, 0.619, 17.486], [-9.658, 0.626, 17.494], [-11.532, -1.26, 17.565], [-0.142, 2.512, 17.619], [-3.975, 2.51, 17.546], [-7.755, 2.502, 17.513], [-11.542, 2.507, 17.546], [-0.144, 6.258, 17.605], [-3.966, 6.271, 17.543], [-7.764, -1.259, 17.518], [-11.526, 0.625, 19.59], [-0.142, 4.382, 19.599], [-3.98, 4.383, 19.567], [-7.76, 4.39, 19.541], [-11.537, 4.385, 19.587], [-0.144, 0.626, 19.596], [-3.978, 0.632, 19.571], [-7.764, 0.623, 19.552], [-13.435, -1.255, 19.614], [-2.065, 2.503, 19.578], [-5.877, 2.503, 19.525], [-9.655, 2.504, 19.55], [-13.45, 2.506, 19.616], [-2.061, 6.273, 19.586], [-5.862, -1.254, 19.524], [-9.641, -1.257, 19.57], [-13.449, 0.625, 21.632], [-2.042, 4.361, 21.572], [-5.885, 4.362, 21.554], [-9.648, 4.39, 21.615], [-13.459, -3.144, 21.629], [-2.035, 0.651, 21.588], [-5.891, 0.654, 21.574], [-9.64, 0.624, 21.624], [-11.542, -1.259, 21.611], [-0.145, 2.508, 21.606], [-3.971, 2.507, 21.597], [-7.767, 2.51, 21.584], [-11.543, 2.505, 21.608], [-0.145, 6.266, 21.606], [-3.966, 6.271, 21.571], [-7.756, -1.261, 21.588]]}}, {"contact_face": "(210)", "contact_strains_percent": [-0.2, -3.4], "area_angstrom2": 65.4, "formula": "Cd28Rh41Sc18Se32", "electron_barrier_eV": -0.79, "hole_barrier_eV": 2.21, "interface_energy_J_per_m2": 0.09, "rough_electron_barrier_at_the_opposite_face_eV": 0.82, "depth_of_the_deepest_atom_whose_bonding_differs_from_the_bulks_angstrom": 4.3, "k_mesh": [4, 4, 1], "largest_force_eV_per_angstrom": 0.179, "relaxation_settled": true, "thickest_mixed_layer_angstrom": 0.8, "contact_atoms": 59, "contact_atoms_over_3.6_angstrom_from_the_semiconductors": 36, "structure_from_the_learned_potential": {"lattice_angstrom": [[0.0, 7.528, 0.0], [-8.692, 0.0, 0.0], [-2.321, 1.728, 39.998]], "species": ["Rh", "Rh", "Rh", "Rh", "Rh", "Sc", "Sc", "Rh", "Rh", "Rh", "Rh", "Se", "Sc", "Sc", "Se", "Sc", "Cd", "Se", "Se", "Cd", "Cd", "Cd", "Se", "Se", "Se", "Se", "Cd", "Cd", "Cd", "Cd", "Se", "Se", "Se", "Se", "Cd", "Cd", "Cd", "Cd", "Se", "Se", "Se", "Se", "Cd", "Cd", "Cd", "Cd", "Se", "Se", "Se", "Se", "Cd", "Cd", "Cd", "Cd", "Se", "Se", "Se", "Se", "Cd", "Cd", "Cd", "Cd", "Se", "Se", "Se", "Se", "Cd", "Cd", "Cd", "Cd", "Sc", "Se", "Se", "Se", "Se", "Rh", "Rh", "Sc", "Sc", "Rh", "Rh", "Rh", "Rh", "Rh", "Sc", "Rh", "Sc", "Rh", "Rh", "Rh", "Rh", "Sc", "Sc", "Rh", "Rh", "Rh", "Rh", "Rh", "Rh", "Sc", "Sc", "Rh", "Rh", "Rh", "Rh", "Rh", "Rh", "Sc", "Sc", "Rh", "Rh", "Rh", "Rh", "Rh", "Rh", "Sc", "Sc", "Rh", "Rh"], "cartesian_positions_angstrom": [[-2.775, 2.247, -17.431], [-7.181, 0.32, -17.34], [-7.188, 4.18, -17.337], [-2.878, 6.016, -17.353], [-5.408, 6.002, -16.469], [-1.014, 4.363, -16.434], [-1.01, 0.15, -16.432], [-5.584, 2.25, -16.32], [-8.148, 2.252, -15.636], [-3.75, 4.08, -15.628], [-3.757, 0.422, -15.631], [-1.987, 2.266, -15.015], [-6.566, 0.136, -14.664], [-6.544, 4.31, -14.686], [-0.301, 6.032, -14.28], [-3.276, 6.035, -14.168], [-4.424, 2.219, -13.619], [-7.692, 2.113, -13.154], [-5.522, 5.996, -12.671], [-0.973, 0.503, -12.024], [-3.741, 0.527, -11.52], [-5.527, 3.447, -11.448], [-2.181, 3.768, -9.607], [-0.052, 0.005, -9.471], [-6.52, 3.716, -9.102], [-4.311, 0.026, -9.054], [-6.587, 6.31, -8.471], [-8.878, 2.478, -8.451], [-2.098, 6.128, -8.437], [-4.155, 2.621, -8.356], [-6.519, 6.273, -5.757], [-8.692, 2.509, -5.757], [-2.173, 6.273, -5.757], [-4.346, 2.509, -5.757], [-4.346, 0.0, -4.877], [-6.519, 3.764, -4.877], [0.0, 0.0, -4.877], [-2.173, 3.764, -4.877], [-4.346, 0.0, -2.212], [-6.519, 3.764, -2.212], [0.0, 0.0, -2.212], [-2.173, 3.764, -2.212], [-6.519, 6.273, -1.332], [-8.692, 2.509, -1.332], [-2.173, 6.273, -1.332], [-4.346, 2.509, -1.332], [-6.519, 6.273, 1.332], [-8.692, 2.509, 1.332], [-2.173, 6.273, 1.332], [-4.346, 2.509, 1.332], [-4.346, 0.0, 2.212], [-6.519, 3.764, 2.212], [0.0, 0.0, 2.212], [-2.173, 3.764, 2.212], [-4.346, 0.0, 4.877], [-6.519, 3.764, 4.877], [0.0, 0.0, 4.877], [-2.173, 3.764, 4.877], [-6.519, 6.273, 5.757], [-8.692, 2.509, 5.757], [-2.173, 6.273, 5.757], [-4.346, 2.509, 5.757], [-6.404, 6.318, 8.472], [-8.908, 2.624, 8.426], [-2.123, 6.166, 8.552], [-4.448, 2.406, 8.422], [-8.6, 0.115, 8.99], [-6.624, 3.764, 8.9], [-4.243, 0.013, 9.588], [-2.441, 3.346, 9.884], [-1.733, 5.985, 11.224], [-8.648, 0.307, 11.786], [-4.349, 5.849, 11.978], [-4.281, 2.047, 12.069], [-8.742, 3.983, 12.216], [-2.539, 3.896, 12.559], [-2.568, 0.265, 12.799], [-6.897, 5.948, 12.944], [-6.887, 2.05, 12.952], [-0.824, 5.901, 13.74], [-0.82, 2.038, 13.701], [-5.088, 3.963, 13.726], [-5.103, 0.224, 13.769], [-7.706, 3.987, 14.595], [-3.353, 5.848, 14.661], [-7.729, 0.215, 14.704], [-3.361, 2.114, 14.762], [-1.62, 3.979, 15.467], [-5.97, 5.847, 15.484], [-5.978, 2.103, 15.502], [-1.628, 0.205, 15.517], [-8.611, 2.114, 16.403], [-8.599, 5.847, 16.434], [-4.259, 3.99, 16.424], [-4.26, 0.203, 16.438], [-2.512, 2.104, 17.31], [-2.515, 5.848, 17.292], [-6.875, 3.976, 17.278], [-6.872, 0.216, 17.304], [-5.148, 2.1, 18.189], [-5.153, 5.861, 18.193], [-0.79, 3.977, 18.184], [-0.79, 0.216, 18.196], [-7.76, 2.104, 19.097], [-7.761, 5.848, 19.104], [-3.424, 3.981, 19.07], [-3.418, 0.213, 19.065], [-1.678, 2.123, 19.952], [-1.68, 5.84, 19.946], [-6.019, 3.978, 19.964], [-6.019, 0.216, 19.968], [-4.28, 2.093, 20.869], [-4.279, 5.86, 20.872], [-8.666, 3.98, 20.903], [-8.64, 0.215, 20.898], [-6.904, 2.146, 21.727], [-6.901, 5.812, 21.73], [-2.56, 3.98, 21.793], [-2.532, 0.216, 21.665]]}, "structure_relaxed_in_r2scan": {"lattice_angstrom": [[0.0, 7.528, 0.0], [-8.692, 0.0, 0.0], [-2.322, 1.732, 39.955]], "species": ["Rh", "Rh", "Rh", "Rh", "Rh", "Sc", "Sc", "Rh", "Rh", "Rh", "Rh", "Se", "Sc", "Sc", "Se", "Sc", "Cd", "Se", "Se", "Cd", "Cd", "Cd", "Se", "Se", "Se", "Se", "Cd", "Cd", "Cd", "Cd", "Se", "Se", "Se", "Se", "Cd", "Cd", "Cd", "Cd", "Se", "Se", "Se", "Se", "Cd", "Cd", "Cd", "Cd", "Se", "Se", "Se", "Se", "Cd", "Cd", "Cd", "Cd", "Se", "Se", "Se", "Se", "Cd", "Cd", "Cd", "Cd", "Se", "Se", "Se", "Se", "Cd", "Cd", "Cd", "Cd", "Sc", "Se", "Se", "Se", "Se", "Rh", "Rh", "Sc", "Sc", "Rh", "Rh", "Rh", "Rh", "Rh", "Sc", "Rh", "Sc", "Rh", "Rh", "Rh", "Rh", "Sc", "Sc", "Rh", "Rh", "Rh", "Rh", "Rh", "Rh", "Sc", "Sc", "Rh", "Rh", "Rh", "Rh", "Rh", "Rh", "Sc", "Sc", "Rh", "Rh", "Rh", "Rh", "Rh", "Rh", "Sc", "Sc", "Rh", "Rh"], "cartesian_positions_angstrom": [[-2.771, 2.24, -17.426], [-7.172, 0.304, -17.349], [-7.176, 4.174, -17.352], [-2.861, 6.006, -17.352], [-5.434, 5.998, -16.493], [-1.004, 4.347, -16.458], [-1.008, 0.163, -16.467], [-5.545, 2.235, -16.294], [-8.13, 2.244, -15.646], [-3.692, 4.093, -15.605], [-3.703, 0.396, -15.61], [-1.954, 2.271, -14.96], [-6.567, 0.13, -14.705], [-6.536, 4.31, -14.734], [-0.277, 6.028, -14.341], [-3.244, 6.036, -14.171], [-4.431, 2.221, -13.634], [-7.72, 2.094, -13.174], [-5.535, 5.96, -12.699], [-1.019, 0.448, -12.085], [-3.768, 0.48, -11.533], [-5.643, 3.37, -11.478], [-2.173, 3.778, -9.572], [-0.052, 0.011, -9.478], [-6.536, 3.74, -9.09], [-4.317, 0.036, -9.026], [-6.6, 6.339, -8.484], [-8.864, 2.476, -8.467], [-2.097, 6.152, -8.446], [-4.181, 2.635, -8.373], [-6.519, 6.273, -5.757], [-8.692, 2.509, -5.757], [-2.173, 6.273, -5.757], [-4.346, 2.509, -5.757], [-4.346, 0.0, -4.877], [-6.519, 3.764, -4.877], [0.0, 0.0, -4.877], [-2.173, 3.764, -4.877], [-4.346, 0.0, -2.212], [-6.519, 3.764, -2.212], [0.0, 0.0, -2.212], [-2.173, 3.764, -2.212], [-6.519, 6.273, -1.332], [-8.692, 2.509, -1.332], [-2.173, 6.273, -1.332], [-4.346, 2.509, -1.332], [-6.519, 6.273, 1.332], [-8.692, 2.509, 1.332], [-2.173, 6.273, 1.332], [-4.346, 2.509, 1.332], [-4.346, 0.0, 2.212], [-6.519, 3.764, 2.212], [0.0, 0.0, 2.212], [-2.173, 3.764, 2.212], [-4.346, 0.0, 4.877], [-6.519, 3.764, 4.877], [0.0, 0.0, 4.877], [-2.173, 3.764, 4.877], [-6.519, 6.273, 5.757], [-8.692, 2.509, 5.757], [-2.173, 6.273, 5.757], [-4.346, 2.509, 5.757], [-6.461, 6.283, 8.448], [-8.95, 2.604, 8.398], [-2.171, 6.195, 8.57], [-4.529, 2.471, 8.415], [-8.627, 0.105, 9.035], [-6.727, 3.754, 9.181], [-4.33, 0.047, 9.538], [-2.477, 3.397, 9.858], [-1.804, 6.017, 11.286], [-8.607, 0.324, 11.822], [-4.442, 5.885, 11.928], [-4.246, 2.014, 12.008], [-8.679, 3.998, 11.995], [-2.497, 3.858, 12.585], [-2.518, 0.294, 12.823], [-6.919, 5.908, 12.918], [-6.835, 2.101, 12.929], [-0.808, 5.858, 13.751], [-0.779, 2.079, 13.746], [-5.102, 3.983, 13.646], [-5.081, 0.203, 13.709], [-7.722, 3.98, 14.587], [-3.339, 5.836, 14.619], [-7.717, 0.205, 14.611], [-3.365, 2.118, 14.734], [-1.599, 3.969, 15.477], [-5.937, 5.844, 15.456], [-5.948, 2.102, 15.459], [-1.608, 0.204, 15.528], [-8.583, 2.09, 16.369], [-8.571, 5.852, 16.405], [-4.238, 3.986, 16.418], [-4.224, 0.2, 16.407], [-2.507, 2.099, 17.282], [-2.505, 5.848, 17.252], [-6.858, 3.97, 17.243], [-6.848, 0.209, 17.261], [-5.138, 2.086, 18.141], [-5.139, 5.862, 18.148], [-0.751, 3.969, 18.159], [-0.747, 0.212, 18.162], [-7.735, 2.092, 19.071], [-7.733, 5.854, 19.075], [-3.398, 3.977, 19.034], [-3.401, 0.208, 19.034], [-1.656, 2.116, 19.916], [-1.656, 5.832, 19.904], [-6.016, 3.974, 19.924], [-6.002, 0.208, 19.95], [-4.263, 2.087, 20.812], [-4.263, 5.861, 20.82], [-8.649, 3.974, 20.858], [-8.602, 0.211, 20.827], [-6.881, 2.152, 21.727], [-6.881, 5.791, 21.74], [-2.564, 3.977, 21.724], [-2.502, 0.21, 21.62]]}}], "notes_on_the_results": {"notes": ["in cells 1, 2 and 3 the two interfaces together are rich in the semiconductor's anions, as the search could choose among a face's endings and add atoms; a real contact with fewer to draw on could have another barrier", "at electron barriers under 0.16 eV the Fermi level is inside r²SCAN's own conduction band, whose electrons may hold the barrier up", "in 1 of its 3 cells the two crystals have mixed, so the interface isn't abrupt: the barrier there is that of the mixed layer found, and not of the contact's own crystal and face, and the interface energy includes the heat of that reaction, as far as this thin cell and short search let it go", "the search could add or remove atoms at the chemical potentials given, as if from a reservoir, and the interface energy includes what that gained; had the two crystals been their only source, with pure elements left over, the same cells would give 1.03 J/m², or less if those elements reacted in turn", "the calculated gap is 0.2 to 0.4 eV narrower than the measured one"]}, "run_times": ["structure search with the learned potential PET-MAD, 3 runs (119 to 215 atoms): 488 to 816 s each on 16 vCPUs (Intel Xeon).", "r²SCAN relaxation in our DFT code, 2 runs (119 to 148 atoms): 280 to 738 s each on 16 vCPUs (AMD EPYC, Intel Xeon).", "r²SCAN single point in our DFT code (148 atoms): 347 s on 60 vCPUs (AMD EPYC).", "r²SCAN relaxation in our DFT code (215 atoms): 374 s on 60 vCPUs (AMD EPYC).", "r²SCAN single point in our DFT code (215 atoms): 253 s on 60 vCPUs (AMD EPYC).", "r²SCAN single point in our DFT code (119 atoms): 412 s on 16 vCPUs (Intel Xeon)."]}